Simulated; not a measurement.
{"formula": "BiFeO4", "space_group": "I4_1md", "property": "spontaneous polarisation and its reversal", "method": {"name": "r²SCAN+U (U = 2.5 eV on Fe), with a search for a non-polar structure from which the Berry phase could be followed, at 0 K", "program": "The DFT code, with our own scripts for that search", "known_error": "The error of these figures isn't known, since our tests against measurement counted no such run."}, "notes": ["The values leave out spin–orbit coupling.", "The remaining notes are on the crystal's structure and ground state.", "In our tests on oxides, the gap in r²SCAN with a U missed measured ones by 0.5 eV on average, and was about as often too wide as too narrow.", "r²SCAN+U can choose the wrong magnetic order, or give one to a crystal that really has none."], "caution": "Some of these results are doubtful; see the notes after them.", "structure": {"cell": {"a": 6.758, "c": 6.381}, "sites": [["Bi", "4a", 0, 0, 0], ["Fe", "4a", 0, 0, 0.4835], ["O", "8b", 0, 0.3015, 0.5004], ["O", "8b", 0, 0.3111, 0.9858]], "relaxed_in": "r²SCAN+U (U = 2.5 eV on Fe)", "starting_structure": "a calculated one from the Open Quantum Materials Database"}, "values": {"spontaneous_polarisation_μC_per_cm2": null, "switching_barrier_upper_bound_meV_per_atom": null, "polar_well_depth_upper_bound_meV_per_atom": null, "ideal_switching_field_upper_bound_MV_per_cm": null}, "ground_state": {"method": "r²SCAN+U", "program": "dft", "energy_above_hull_meV_per_atom": 43, "magnetic_order": "antiferromagnetic"}, "notes_on_the_results": {"notes": ["No polarisation or barrier is given. The reference is a non-polar structure halfway to the reversed crystal, but it came out with no gap, or one under 0.15 eV, which in a magnet may be a failing of the calculation. Each atom is taken straight to a nearby place of its kind in the reversed copy, so routes on which a group turns far, and most on which layers slide, aren't tried.", "Relaxed with its symmetry held, the reference has space group I4_1/amd, and came out 151 meV per atom above the crystal.", "With its own axes and origin (choice 2), it has a = 6.692 Å and c = 6.814 Å, with Bi at 4a (0, 0.75, 0.125), Fe at 4b (0, 0.25, 0.375) and O at 16h (0, 0.0614, 0.1767).", "The calculations for this reference didn't settle, so no depth is given for the polar well.", "With a U this crystal's electrons have several states, which weren't searched again in the reference. That could therefore lie lower, so its energy, the well's depth and the field aren't given as values. Where a reference slides back into the crystal, it is relaxed again from a symmetric filling of the orbitals, which can leave it tens of meV per atom too high."]}, "run_times": {"this_property": ["r²SCAN+U relaxation, 7 runs (12 atoms, spin-polarised): from 16 s (5×5×5 k-mesh, 7 steps) to 39 s (6×6×6 k-mesh, 13 steps) on 16 vCPUs (AMD EPYC), summing to 2.6 min.", "r²SCAN+U single point, 3 runs (12 atoms, 576 k-points, spin-polarised): 19 to 27 s each on 16 vCPUs (AMD EPYC), summing to 69 s.", "Together these used 61 vCPU-minutes."]}}